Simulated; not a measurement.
{"property": "core-level binding energies and their shifts (XPS)", "surface": "bare Cu(100)", "species": "SiH2I2 (diiodosilane), after a reaction on the surface. It is split into SiH2 (bonded to the surface's Cu) and 2 × I (bonded to the surface's Cu). Within the adsorbate 2 I–Si bonds opened.", "structure_from": "r²SCAN+rVV10 in our DFT code relaxed it, after a search with a learned potential. That search was for the whole adsorbate and met this product on the way, so other products may lie lower, and the barrier to it wasn't calculated. In that functional it lies at -3.70 eV from the clean slab and the free adsorbate.", "slab": "The slab was cut from the bulk crystal, with 4 atomic layers. The lowest 2 are held at the bulk's places. Here its cell has 64 Cu, Si, 2 H and 2 I in all, on 1.01 nm², which makes 0.99 of the added species per nm².", "definition": "A binding energy is the energy that takes one electron out of that atom's core shell, with the other electrons relaxed and the nuclei held, as in the main line of an X-ray photoelectron spectrum (XPS). It counts from the Fermi level. For a shift from a gas, the clean face's work function is added. A shift is this line less the other, so that a positive one is a higher binding energy. Its initial-state part is the change in the depth of the shell's Kohn–Sham level without a hole, and its final-state part is the rest, which is negative where the hole is better screened. Satellites, multiplets and vibrations are left out.", "method": "Plane-wave PAW DFT in VASP 6.6.1, in r²SCAN, RPBE and PBEsol, all on that one structure, with a cutoff of 450 eV, real-space projectors, Gaussian smearing of 0.15 eV, a shifted 4×4 mesh, and the Coulomb kernel cut off across the vacuum. The PAW files are Cu, Si_GW, H and I. Each energy is the difference of two self-consistent total energies, with and without the hole (ΔSCF). The hole is spherical and has no spin, and the rest of the core is frozen. The runs have no spin. The electron goes to the Fermi level. Our own classical correction, for a charge and its mirror image with the calculated dipole, takes out the repulsion of the hole's periodic images. Charges are Bader's, from critic2, and count the hole's own. They're only a rough guide to a shift, since a hole makes its atom's basin swell, and the border between two atoms of one element moves easily. So a species' gain of Bader electrons overstates what the hole draws from the slab, most of all where its atom is bonded to the surface. A bond here is a distance within about 0.4 Å of the sum of two covalent radii. For H that is 0.3 Å, so a line's fragment may be named without an H that bridges to the surface.", "scale": "The calculation gives only differences, so each functional is made to match one measured line of each element, which no shift depends on: Si 2p3/2 at 107.1 eV in SiH4 gas (our estimate from the 107.3 eV that Ozaki et al., 2016 give for Si 2p, which we take for the doublet's centre); I 3d5/2 at 627.56 eV in HI gas (as given by Beach, 1985); Cu 2p3/2 at 932.7 eV from the Fermi level in copper (as given by the X-Ray Data Booklet).", "known_errors": "Our lab check was on faces of metals, clean and with atoms or small molecules. r²SCAN missed 19 measured shifts of the substrate's own top atoms by 0.07 eV on average, or 20% of their mean size (RPBE by 0.06 eV and PBEsol by 0.06 eV), and by 0.1 at most, and had the right sign in 15 of the 15 of 0.2 eV or more. It missed 34 binding energies by 0.20 eV on average, or 0.05% (RPBE by 0.26 eV and PBEsol by 0.27 eV), and by 0.7 at most. In a change of those from one species or surface to another it missed by 0.29 eV, or 23% of the changes' mean size. That met our own marks. It had no case like this one, with such a species on this sort of substrate, so these values' errors may be larger. On the molecules by which we chose the PAW files, r²SCAN's shifts differed on average from those of all-electron PySCF, whose whole core relaxes, by 0.18 eV for Si (7%; 6 molecules; 0.11 eV in the final-state part alone), 0.05 eV for I (1%; 3 molecules; 0.32 eV in the final-state part alone) and 0.09 eV for Cu (16%; 3 molecules; 0.10 eV in the final-state part alone). In tests on Al, Cu or Ru, a line moved by 0.02 eV on average and 0.07 at most with the holes twice as far apart, at the same coverage (6 holes, in PBEsol); by 0.01 eV on average and 0.02 at most with a finer k-mesh (6 holes, in PBEsol); by 0.04 eV on average and 0.14 at most with a cutoff of 600 eV and exact projectors (6 holes, in r²SCAN). At the top of a tall species the holes' distance moved one by 0.11 eV. No thicker slab of a metal was tested. No shift of a surface species from a free molecule was checked against measurements, and such a one also has the error of the face's vacuum level. The lines are for this coverage, and include the field of the species in the other cells. In three PBEsol tests outside metals, a quarter of the coverage moved a line by 0.14 to 0.37 eV, or 14 to 27% of the species' change to the vacuum level. A line also depends on its structure: bonds 0.02 Å shorter moved one molecule's Hf 4f by 0.22 eV.", "substrate": {"about": "Its own lines are of a hole in a supercell of 64 atoms of the bulk crystal, at the slab's calculated lattice. The scales' crystals have lattices of their own, so even a pure metal's line can differ a little from the one that sets its scale.", "binding_energy_eV": {"Cu 2p3/2": {"r²SCAN": 932.8, "RPBE": 932.81, "PBEsol": 932.81}}, "clean_face's_work_function_eV": {"r²SCAN": 4.59, "RPBE": 4.37, "PBEsol": 4.68}, "work_function_with_the_species_in_r²SCAN_eV": 4.52}, "lines": [{"line": "Si 2p3/2", "atom": "Si1", "which_is": "Si in SiH2, bonded to 2 H, and to 4 Cu of the surface", "atoms_like_it_with_itself": 1, "bond_lengths_ang": {"H": [1.49, 1.64], "surface Cu": [2.32, 2.33, 2.34, 2.34]}, "height_over_the_clean_face's_outermost_heavy_atom_ang": 1.5, "binding_energy_eV": {"r²SCAN": 99.04, "RPBE": 99.15, "PBEsol": 99.24}, "shifts": [{"from": "free SiH2I2's Si bonded to 2 H and 2 I", "eV": {"r²SCAN": -4.39, "RPBE": -4.32, "PBEsol": -4.05}, "initial-state_part_in_r²SCAN_eV": -1.23, "final-state_part_in_r²SCAN_eV": -3.16}], "in_r²SCAN": {"bader_charge_without_and_with_the_hole_e": [1.23, 0.25], "species'_gain_of_bader_electrons_with_the_hole": 1.37, "correction_for_the_hole's_images_already_included_eV": 0.0}}, {"line": "I 3d5/2", "atom": "I2", "which_is": "I, bonded to 4 Cu of the surface", "atoms_like_it_with_itself": 2, "bond_lengths_ang": {"surface Cu": [2.6, 2.73, 2.77, 2.83]}, "height_over_the_clean_face's_outermost_heavy_atom_ang": 2.1, "binding_energy_eV": {"r²SCAN": 619.6, "RPBE": 619.67, "PBEsol": 619.65}, "shifts": [{"from": "free SiH2I2's I bonded to Si", "eV": {"r²SCAN": -2.45, "RPBE": -2.55, "PBEsol": -2.32}, "initial-state_part_in_r²SCAN_eV": 0.5, "final-state_part_in_r²SCAN_eV": -2.95}], "in_r²SCAN": {"bader_charge_without_and_with_the_hole_e": [-0.32, 0.03], "species'_gain_of_bader_electrons_with_the_hole": 0.73, "correction_for_the_hole's_images_already_included_eV": -0.01}}, {"line": "Cu 2p3/2", "atom": "Cu3", "which_is": "surface Cu bonded to 8 Cu, and to Si and I of the species", "atoms_like_it_with_itself": 2, "bond_lengths_ang": {"Cu": "2.49 to 2.65", "species Si": [2.34], "species I": [2.83]}, "height_over_the_clean_face's_outermost_heavy_atom_ang": 0.1, "binding_energy_eV": {"r²SCAN": 932.87, "RPBE": 932.87, "PBEsol": 932.88}, "shifts": [{"from": "the substrate's own line", "eV": {"r²SCAN": 0.07, "RPBE": 0.06, "PBEsol": 0.07}, "initial-state_part_in_r²SCAN_eV": 0.03, "final-state_part_in_r²SCAN_eV": 0.04}], "in_r²SCAN": {"bader_charge_without_and_with_the_hole_e": [-0.01, 0.51], "correction_for_the_hole's_images_already_included_eV": 0.0}}, {"line": "Cu 2p3/2", "atom": "Cu4", "which_is": "surface Cu bonded to H and 8 Cu, and to Si of the species", "atoms_like_it_with_itself": 1, "bond_lengths_ang": {"H": [1.64], "Cu": "2.47 to 2.65", "species Si": [2.32]}, "height_over_the_clean_face's_outermost_heavy_atom_ang": 0.1, "binding_energy_eV": {"r²SCAN": 933.07, "RPBE": 933.08, "PBEsol": 933.09}, "shifts": [{"from": "the substrate's own line", "eV": {"r²SCAN": 0.27, "RPBE": 0.27, "PBEsol": 0.28}, "initial-state_part_in_r²SCAN_eV": 0.32, "final-state_part_in_r²SCAN_eV": -0.05}], "in_r²SCAN": {"bader_charge_without_and_with_the_hole_e": [0.06, 0.56], "correction_for_the_hole's_images_already_included_eV": 0.0}}, {"line": "Cu 2p3/2", "atom": "Cu5", "which_is": "surface Cu bonded to 8 Cu, and to I of the species", "atoms_like_it_with_itself": 6, "bond_lengths_ang": {"Cu": "2.46 to 2.60", "species I": [2.77]}, "height_over_the_clean_face's_outermost_heavy_atom_ang": 0.1, "binding_energy_eV": {"r²SCAN": 932.58, "RPBE": 932.58, "PBEsol": 932.57}, "shifts": [{"from": "the substrate's own line", "eV": {"r²SCAN": -0.22, "RPBE": -0.23, "PBEsol": -0.24}, "initial-state_part_in_r²SCAN_eV": -0.51, "final-state_part_in_r²SCAN_eV": 0.29}], "in_r²SCAN": {"bader_charge_without_and_with_the_hole_e": [0.07, 0.55], "range_of_the_like_atoms'_initial-state_shifts_from_this_one_eV": [0.0, 0.09], "correction_for_the_hole's_images_already_included_eV": 0.0}}, {"line": "Cu 2p3/2", "atom": "Cu6", "which_is": "surface Cu bonded to 8 Cu, and to Si of the species", "atoms_like_it_with_itself": 1, "bond_lengths_ang": {"Cu": "2.49 to 2.53", "species Si": [2.33]}, "height_over_the_clean_face's_outermost_heavy_atom_ang": 0.0, "binding_energy_eV": {"r²SCAN": 932.84, "RPBE": 932.85, "PBEsol": 932.85}, "shifts": [{"from": "the substrate's own line", "eV": {"r²SCAN": 0.04, "RPBE": 0.04, "PBEsol": 0.04}, "initial-state_part_in_r²SCAN_eV": 0.01, "final-state_part_in_r²SCAN_eV": 0.03}], "in_r²SCAN": {"bader_charge_without_and_with_the_hole_e": [-0.04, 0.46], "correction_for_the_hole's_images_already_included_eV": 0.0}}], "agreement_of_the_functionals": {"shifts_whose_sign_they_agree_on": 4, "shifts_whose_sign_they_disagree_on": 0, "other_shifts_within_0.1_eV_of_zero_in_one_or_more": 2, "their_mean_span": "0.10 eV, or 8% of the shifts' mean size"}, "clean_face's_top_atoms'_binding_energies_in_r²SCAN_eV": ["Cu bonded to 8 Cu, 0.0 Å deep: 932.43", "Cu bonded to 12 Cu, 1.7 Å deep: 932.76"], "structure": {"about": "In Å, with z along the outward normal. The atoms with lines are numbered, and the rest of the species and the slab's nearest atoms follow.", "cell_ang": [[10.07, 0.0, 0.0], [0.0, 10.07, 0.0], [0.0, 0.0, 19.0]], "atoms": ["Si1 0.00 0.00 0.00", "I2 2.74 -2.73 0.57", "Cu3 1.27 -1.36 -1.42", "Cu4 1.29 1.29 -1.43", "Cu5 1.26 -3.86 -1.48", "Cu6 -1.25 -1.25 -1.51", "H -0.20 -0.20 1.47", "H 1.15 1.15 0.20", "I -2.73 2.74 0.57", "Cu -1.36 1.27 -1.42", "Cu 1.24 -6.31 -1.55", "Cu 3.76 1.24 -1.55", "Cu -0.01 -5.05 -3.25", "Cu -2.49 -2.49 -3.28", "Cu -1.25 -3.75 -1.56", "Cu -3.75 -1.25 -1.56", "Cu 0.01 0.01 -3.25", "Cu 2.47 2.47 -3.28", "Cu 2.51 -5.04 -3.28", "Cu 0.03 -2.52 -3.28", "Cu 2.53 -2.55 -3.26", "Cu -2.52 0.03 -3.28", "Cu -0.05 2.49 -3.24", "Cu 2.49 -0.05 -3.24", "Cu 3.82 -1.27 -1.48", "Cu 3.86 -3.87 -1.48", "Cu -3.87 3.85 -1.48", "Cu -1.27 3.82 -1.48", "Cu -3.85 1.25 -1.48", "Cu 3.72 3.72 -1.57", "Cu -3.73 -3.73 -1.56", "Cu -1.27 -1.27 -5.06", "Cu 1.25 -3.78 -5.06"]}, "run_times": ["the ground state of a slab in VASP, in PBEsol and then RPBE and then r²SCAN (69 atoms): 1,647 s on 16 vCPUs (Intel Xeon).", "a core hole of a slab in VASP, in PBEsol and then RPBE and then r²SCAN, 6 runs (69 atoms): 1,268 to 2,516 s each on 16 vCPUs (AMD EPYC, Intel Xeon)."]}